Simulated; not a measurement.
{"formula": "ZrFe5B2", "space_group": "Immm", "property": "Bader charges", "method": {"name": "r²SCAN, with Bader's analysis of the density", "program": "our DFT code", "known_error": "In our tests on over 100 crystals, our DFT code's and VASP's mean charges of an element differed by 0.01 e in the median, and by about 0.3 e at most, in perchlorates, where our DFT code's match a calculation with all the electrons."}, "notes": ["A Bader charge is not an oxidation state: in a salt it's usually smaller, and in an alloy it also counts how the atoms share the space.", "Our own script averages the atoms' charges, and gives any maximum of the density on a bond between two like atoms of a non-metal or metalloid to those atoms.", "Electrons between the atoms, as in an electride, count as an atom's unless the density has a maximum there.", "The remaining notes are on the crystal's structure and ground state.", "r²SCAN puts the magnetic metals Cr, Fe and Co too low in energy beside many of their compounds, so one that has been made can seem unstable, most of all where that element is among its competing phases.", "r²SCAN can give a metal moments that are too large, or that the real one lacks, and can choose the wrong order."], "structure": {"cell": {"a": 3.209, "b": 6.583, "c": 8.473}, "sites": [["Zr", "2a", 0, 0, 0], ["Fe", "2d", 0.5, 0, 0.5], ["Fe", "8l", 0, 0.1862, 0.3404], ["B", "4j", 0.5, 0, 0.2402]], "relaxed_in": "r²SCAN", "starting_structure": "a guess, made by putting other elements into a known structure and scaling its cell"}, "values": {"mean_charges_e": {"Zr": 1.67, "Fe": 0.07, "B": -1.02}, "mean_basin_volumes_Å3": {"Zr": 13.2, "Fe": 11.2, "B": 10.0}}, "ground_state": {"method": "r²SCAN", "program": "our DFT code", "energy_above_hull_meV_per_atom": 108, "magnetic_order": "ferromagnetic"}, "run_times": {"this_property": ["Our DFT code, r²SCAN single point with Bader charges (8 atoms, 1,152 k-points, spin-polarised): 51 s on 16 vCPUs (Intel Xeon)."]}}